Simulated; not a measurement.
{"formula": "C15H13BrN2O", "space_group": "P2_1", "property": "electric field gradients and quadrupole couplings", "method": {"name": "r²SCAN+rVV10", "program": "dft", "known_error": "In our tests on 74 crystals, 83 quadrupole couplings of various elements lay typically 10% from the measured ones, and within 25% four times in five, though small ones can be far off."}, "notes": ["The gradients are for atoms at rest. Vzz is the tensor's principal value of largest size. A coupling is the size of eQVzz/h, for the isotope's tabulated quadrupole moment Q (Stone, IAEA, INDC(NDS)-0833, 2021). A site's number counts its element's sites in the structure's order.", "Our tests had no ²H, and no ¹⁴N in a molecule. Where water or a CH₃, NH₃ or NH₄ group turns, a measured coupling is an average, and can be far smaller.", "The remaining notes are on the crystal's structure and ground state.", "In a crystal of molecules, the gap in r²SCAN+rVV10 was typically 35 to 45% narrower than by G₀W₀ in our tests."], "structure": {"cell": {"a": 6.516, "b": 7.793, "c": 12.976, "beta": 97.6}, "sites": [["C", "2a", 0.0282, 0.0083, 0.3088], ["C", "2a", 0.0513, 0.4632, 0.3013], ["C", "2a", 0.0908, 0.3185, 0.8722], ["C", "2a", 0.1165, 0.8613, 0.1574], ["C", "2a", 0.1084, 0.5637, 0.3887], ["C", "2a", 0.1257, 0.3301, 0.1374], ["C", "2a", 0.1509, 0.2204, 0.9729], ["C", "2a", 0.1757, 0.9557, 0.2473], ["C", "2a", 0.1787, 0.4661, 0.72], ["C", "2a", 0.1904, 0.4329, 0.23], ["C", "2a", 0.238, 0.372, 0.8102], ["C", "2a", 0.307, 0.6315, 0.4045], ["C", "2a", 0.3222, 0.0901, 0.9613], ["C", "2a", 0.3909, 0.5, 0.249], ["C", "2a", 0.4499, 0.5998, 0.3362], ["H", "2a", -0.006, 0.2445, 0.1405], ["H", "2a", -0.0001, 0.5895, 0.4433], ["H", "2a", 0.017, 0.1439, 0.989], ["H", "2a", 0.1036, 0.9099, 0.7133], ["H", "2a", 0.0749, 0.0827, 0.3786], ["H", "2a", 0.2314, 0.8192, 0.1095], ["H", "2a", 0.2939, 0.5066, 0.6719], ["H", "2a", 0.3373, 0.9885, 0.2696], ["H", "2a", 0.3997, 0.3392, 0.8321], ["H", "2a", 0.3727, 0.5444, 0.0111], ["H", "2a", 0.3954, 0.1531, 0.6491], ["H", "2a", 0.449, 0.7444, 0.9617], ["H", "2a", 0.5008, 0.4719, 0.1954], ["O", "2a", 0.2775, 0.9527, 0.9159], ["N", "2a", 0.2188, 0.3387, 0.0569], ["N", "2a", 0.4847, 0.6318, -0.0002], ["Br", "2a", 0.3895, 0.7729, 0.5216]], "relaxed_in": "r²SCAN+rVV10", "starting_structure": "a measured one from the Crystallography Open Database"}, "values": {"sites": {"C1": {"Vzz_1e21_V_per_m2": 2.93, "asymmetry": 0.15}, "C2": {"Vzz_1e21_V_per_m2": 3.23, "asymmetry": 0.04}, "C3": {"Vzz_1e21_V_per_m2": 2.44, "asymmetry": 0.66}, "C4": {"Vzz_1e21_V_per_m2": 2.87, "asymmetry": 0.16}, "C5": {"Vzz_1e21_V_per_m2": 2.44, "asymmetry": 0.24}, "C6": {"Vzz_1e21_V_per_m2": 4.01, "asymmetry": 0.13}, "C7": {"Vzz_1e21_V_per_m2": 1.66, "asymmetry": 0.6}, "C8": {"Vzz_1e21_V_per_m2": 2.9, "asymmetry": 0.18}, "C9": {"Vzz_1e21_V_per_m2": 2.98, "asymmetry": 0.11}, "C10": {"Vzz_1e21_V_per_m2": 2.48, "asymmetry": 0.32}, "C11": {"Vzz_1e21_V_per_m2": 2.78, "asymmetry": 0.16}, "C12": {"Vzz_1e21_V_per_m2": -3.55, "asymmetry": 0.52}, "C13": {"Vzz_1e21_V_per_m2": 3.79, "asymmetry": 0.31}, "C14": {"Vzz_1e21_V_per_m2": 3.4, "asymmetry": 0.15}, "C15": {"Vzz_1e21_V_per_m2": 2.46, "asymmetry": 0.29}, "H1": {"Vzz_1e21_V_per_m2": 2.65, "asymmetry": 0.08, "isotope": "2H", "quadrupole_coupling_size_MHz": 0.183, "highest_NQR_line_MHz": 0.141}, "H2": {"Vzz_1e21_V_per_m2": 2.91, "asymmetry": 0.07, "isotope": "2H", "quadrupole_coupling_size_MHz": 0.201, "highest_NQR_line_MHz": 0.154}, "H3": {"Vzz_1e21_V_per_m2": 2.56, "asymmetry": 0.03, "isotope": "2H", "quadrupole_coupling_size_MHz": 0.177, "highest_NQR_line_MHz": 0.134}, "H4": {"Vzz_1e21_V_per_m2": 2.85, "asymmetry": 0.06, "isotope": "2H", "quadrupole_coupling_size_MHz": 0.197, "highest_NQR_line_MHz": 0.151}, "H5": {"Vzz_1e21_V_per_m2": 2.91, "asymmetry": 0.06, "isotope": "2H", "quadrupole_coupling_size_MHz": 0.201, "highest_NQR_line_MHz": 0.154}, "H6": {"Vzz_1e21_V_per_m2": 2.85, "asymmetry": 0.08, "isotope": "2H", "quadrupole_coupling_size_MHz": 0.197, "highest_NQR_line_MHz": 0.151}, "H7": {"Vzz_1e21_V_per_m2": 2.86, "asymmetry": 0.07, "isotope": "2H", "quadrupole_coupling_size_MHz": 0.198, "highest_NQR_line_MHz": 0.152}, "H8": {"Vzz_1e21_V_per_m2": 2.9, "asymmetry": 0.06, "isotope": "2H", "quadrupole_coupling_size_MHz": 0.2, "highest_NQR_line_MHz": 0.153}, "H9": {"Vzz_1e21_V_per_m2": 2.86, "asymmetry": 0.07, "isotope": "2H", "quadrupole_coupling_size_MHz": 0.198, "highest_NQR_line_MHz": 0.152}, "H10": {"Vzz_1e21_V_per_m2": 3.04, "asymmetry": 0.15, "isotope": "2H", "quadrupole_coupling_size_MHz": 0.21, "highest_NQR_line_MHz": 0.165}, "H11": {"Vzz_1e21_V_per_m2": 2.87, "asymmetry": 0.06, "isotope": "2H", "quadrupole_coupling_size_MHz": 0.198, "highest_NQR_line_MHz": 0.152}, "H12": {"Vzz_1e21_V_per_m2": 3.2, "asymmetry": 0.15, "isotope": "2H", "quadrupole_coupling_size_MHz": 0.221, "highest_NQR_line_MHz": 0.174}, "H13": {"Vzz_1e21_V_per_m2": 2.69, "asymmetry": 0.04, "isotope": "2H", "quadrupole_coupling_size_MHz": 0.186, "highest_NQR_line_MHz": 0.142}, "O": {"Vzz_1e21_V_per_m2": -13.7, "asymmetry": 0.41, "isotope": "17O", "quadrupole_coupling_size_MHz": 8.48, "highest_NQR_line_MHz": 2.47}, "N1": {"Vzz_1e21_V_per_m2": -8.04, "asymmetry": 0.02, "isotope": "14N", "quadrupole_coupling_size_MHz": 3.98, "highest_NQR_line_MHz": 3.0}, "N2": {"Vzz_1e21_V_per_m2": -5.68, "asymmetry": 0.33, "isotope": "14N", "quadrupole_coupling_size_MHz": 2.8, "highest_NQR_line_MHz": 2.33}, "Br": {"Vzz_1e21_V_per_m2": 72.4, "asymmetry": 0.11, "Vzz_axis": "towards a neighbouring C", "isotope": "79Br", "quadrupole_coupling_size_MHz": 541, "highest_NQR_line_MHz": 271}}}, "ground_state": {"method": "r²SCAN+rVV10", "program": "dft", "energy_above_hull_meV_per_atom": 230, "magnetic_order": "none"}, "notes_on_the_results": {"notes": ["Among the atoms of Br, Vzz lies along 2 different directions.", "By Löwdin's projections, Br's p orbital along the axis of Vzz holds 1.20 electrons, and the two across it 1.94 each on average. These counts move charge from anions to cations, so they compare only between sites with like neighbours, and to about 0.03 electron. In our tests such counts followed large changes of a gradient, but not always those of about 10%.", "The remaining notes are on the crystal's structure and ground state.", "Its volume ends 7% smaller than in the measured structure from which it began. The calculation leaves out thermal and zero-point expansion."]}, "run_times": {"this_property": ["r²SCAN+rVV10 single point with electric field gradients (64 atoms, 75 k-points): 41 s on 16 vCPUs (Intel Xeon).", "r²SCAN+rVV10 single point (64 atoms, 75 k-points): 1.9 min on 16 vCPUs (Intel Xeon).", "Together these used 41 vCPU-minutes."]}}